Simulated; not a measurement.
{"compound": "Cr(tBu-amd)2(C4H6N3)", "formula": "C24H48CrN7", "g_per_mol": 486.7, "ligands_with_charges_guessed_from_their_bond_lengths": {"tBu-amd": "CC(C)(C)N=C(C)[N-]C(C)(C)C, bound by 2 N", "C4H6N3": "Cc1n[n-]c(C)n1, bound by 2 N"}, "crystal": "The start is a measured structure (at 213 K, El-Kadri et al., 2006, doi:10.1039/b607903b; COD 7007627). As it's used here, it's in C2/c and is made of molecules, with 2 C24H48CrN7 in a primitive cell.", "method": "Plane-wave PAW DFT in VASP 6.6.1, at 520 eV, without spin–orbit coupling. rev-vdW-DF2 relaxed the crystal, with its cell and in its starting symmetry unless a mode at Γ proved clearly unstable, and the free molecule. r²SCAN-D4, r²SCAN+rVV10 and, in all but the dearest crystals, PBE0-D4 are single points on those structures. The compound is taken to stay this crystal and to evaporate whole: melting, other crystal forms, the loss of a ligand and decomposition weren't calculated, so a value doesn't show that it can be sublimed. Each molecule is in a cube that keeps it over 9 Å from its images, with a dipole correction. The crystal's k-mesh is 2×2×1 for its energies, in a primitive cell of 9.9×9.9×14.9 Å, and repeats over at least 10.5 Å for its relaxation. PBE0's exact exchange is cut off at 7 Å in both phases. No larger or smaller molecule was tried in the vapour. Every method shares rev-vdW-DF2's harmonic vibrations. The crystal has no thermal expansion or disorder, which overstates the entropy of sublimation and the pressure. The gas is ideal, with one conformer and any mirror image. Above its melting point the real pressure is the liquid's, which is lower. The vibrations come from finite differences, of 0.015 Å in the gas and 0.015 Å in the crystal, in a cell of 320 atoms at one k-point, with Phonopy and no dipole–dipole correction. Imaginary modes count as real, and none as under 8 cm⁻¹. By our own approximation, each group that can turn has a weak further spring, so that its entropy tends to a free rotor's and doesn't grow without limit.", "known_errors": ["In a check against measurements, rev-vdW-DF2 met our marks for enthalpies and temperatures, but missed our mark for changes between like compounds. They're mostly halides, carbonyls, cyclopentadienyls and β-diketonates, with no amide or alkoxide. Some vibrations, single points and gases' shapes were redone after its first scores.", "On 69 measured crystals the enthalpy's mean error was 13% in rev-vdW-DF2, 13% in r²SCAN-D4, 19% in r²SCAN+rVV10 and 11% in PBE0-D4, with biases of +8%, +3%, +17% and +3%. Part of that is the measurements', as two of one compound differ by 13% on average, in the 39 that have several. In rev-vdW-DF2 the change between 92 like pairs was off by 14 kJ/mol (81% of its mean size), with the right sign in 40 of the 53 changes of 10 kJ/mol or more.", "On 29, the kelvins at which a measured pressure is reached were off by 8%, 12%, 8% and 12%, in that order of methods, and the pressures by a mean 1.0, 1.6, 1.0 and 1.7 powers of ten. For the 16 metal-organics, hypothetical packings included, log10 of the calculated pressure over the measured one averaged +1.2, +1.9, +0.1 and +2.4, and 9 M(acac)3's entropies of sublimation were 12 to 20% too high, which r²SCAN+rVV10's high enthalpies offset.", "Hypothetical packings were off by 24% in 25 enthalpies and 15% in 6 temperatures, in rev-vdW-DF2. The worst temperature, ZrBr4's, was off by -44%.", "A second DFT program, our DFT code, repeated 44 early crystals' static energies on the same structures. It differed by a mean 1.5% in r²SCAN+rVV10, but was always lower in rev-vdW-DF2: by 4 to 7% for compounds with carbon, and by up to 18% for halides.", "In small crystals, 680 eV (six tested) or finer grids (five) moved the static energies by 0.6% at most. Another 3 Å on the least vacuum and the mesh's least repeat (eleven) moved them by up to 0.3%, or 2% in SbI3. A larger cell for the vibrations moved six crystals' entropies by up to 1.6%, and their lowest optical modes by up to 7%, but in 39 whose first cell had forces of over 0.04 eV/Å it moved the entropy by up to 6%, and in 17 of those a low mode by 10 to 58%. ", "For a random 30 early molecules of over 35 atoms, a longer search of the gas's shapes, from another seed, gained at most 0.6 kJ/mol (0.3% of the static energy). "], "spin": {"net_unpaired_electrons": "3", "about": "The lowest that was found in r²SCAN, for the molecule in its starting shape. It's held in both phases, with the crystal's molecules parallel.", "others_in_kJ_per_mol_above_it": {"1": 103, "5": 330}}, "sublimation": [{"change": "Cr(tBu-amd)2(C4H6N3), crystal → Cr(tBu-amd)2(C4H6N3), gas", "static_energy_kJ_per_mol": {"rev-vdW-DF2": 149.2, "r²SCAN-D4": 130.6, "r²SCAN+rVV10": 153.4, "PBE0-D4": 124.1, "range": "29.3 kJ/mol, 21% of their mean size"}, "enthalpy_at_298_K_kJ_per_mol": {"rev-vdW-DF2": 144.5, "r²SCAN-D4": 125.8, "r²SCAN+rVV10": 148.6, "PBE0-D4": 119.3, "range": "29.3 kJ/mol, 22% of their mean size"}, "entropy_at_298_K_and_1_bar_J_per_mol_K": 260, "zero_point_change_kJ_per_mol": -4.4}], "vapour_pressure_over_the_crystal": {"°C": [25, 150, 200, 250], "log10_Pa": {"r²SCAN-D4": [-3.5, 3.0, 4.6, 5.9], "r²SCAN+rVV10": [-7.5, 0.2, 2.1, 3.6], "PBE0-D4": [-2.3, 3.8, 5.3, 6.5]}, "K_at_which_it_is_133_Pa_(1_Torr)": {"rev-vdW-DF2": 461, "r²SCAN-D4": 401, "r²SCAN+rVV10": 475, "PBE0-D4": 380, "range": "95 K, 22% of their mean size"}}, "parts_of_the_first_static_energy_kJ_per_mol": {"parting_the_rigid_molecules_in_rev-vdW-DF2": 159.7, "their_relaxing_in_the_gas_in_rev-vdW-DF2": -10.5, "the_D4_term_of_r²SCAN-D4": 93.6, "the_D4_term_of_PBE0-D4": 142.1}, "in_rev-vdW-DF2": {"mean_bonds_Å": {"measured": {"Cr–N": 2.044}, "relaxed_crystal": {"Cr–N": 2.045}, "gas": {"Cr–N": 2.04}}, "crystal": {"density_g_per_cm3": 1.19, "short_contacts_between_molecules_Å": {"N···H": 2.59, "C···H": 2.77, "H···H": 2.21}, "lowest_optical_modes_at_Γ_cm-1": "12 21 27 29 39 44 48 50 54 55 56 56", "space_group": "C2/c", "hall_symbol": "-C 2yc", "cell_Å_and_degrees": [11.292, 16.311, 14.928, 90.0, 98.858, 90.0], "fractional_sites": "Cr 0.5000 0.2721 0.2500; N 0.5000 0.5222 0.2500; N 0.5307 0.3920 0.2933; N 0.3250 0.2585 0.2681; N 0.4055 0.1912 0.1653; C 0.0480 0.9707 0.3174; C 0.1126 0.9978 0.4072; C 0.6528 0.7377 0.3540; C 0.8059 0.8455 0.3972; C 0.6629 0.8623 0.2540; C 0.5591 0.1171 0.1009; C 0.3722 0.1568 0.0010; C 0.3728 0.0447 0.1199; C 0.1821 0.1717 0.1605; C 0.7365 0.7991 0.3159; C 0.4236 0.1286 0.0976; C 0.3030 0.2071 0.1977; H 0.1204 0.9468 0.4559; H 0.0651 0.0490 0.4340; H 0.2039 0.0194 0.4017; H 0.5936 0.7040 0.3014; H 0.5959 0.7714 0.3954; H 0.2053 0.1925 0.3983; H 0.7426 0.8715 0.4389; H 0.8591 0.8957 0.3746; H 0.3676 0.3041 0.4403; H 0.7233 0.9072 0.2294; H 0.6013 0.8951 0.2919; H 0.6086 0.8335 0.1949; H 0.6015 0.1749 0.0857; H 0.5756 0.0707 0.0505; H 0.6016 0.0965 0.1685; H 0.2750 0.1680 0.9912; H 0.3898 0.1103 0.9510; H 0.4162 0.2144 0.9859; H 0.4054 0.0293 0.1913; H 0.4049 0.9969 0.0772; H 0.2746 0.0417 0.1092; H 0.1605 0.1182 0.2003; H 0.1781 0.1525 0.0897; H 0.6109 0.7169 0.1632"}, "gas": {"Cr(tBu-amd)2(C4H6N3)": {"search": "The learned potential OrbMol-v2 relaxed 32 shaken starts, with any groups turned, and no other isomer tried. DFT relaxed the shape that it has in the crystal's start, and the potential's lowest. They ended within 0.3 kJ/mol.", "ligand_atoms_at_bonding_distance": "Cr has 6 N", "dipole_D_in_r²SCAN": 3.24, "symmetry_within_0.3_Å": {"symmetry_number": 2, "is_chiral": true}, "lowest_modes_cm-1": "15 36 36 40 50 53 60 64 68 71 78 81", "structure_Å": "Cr 0.028 -0.007 -0.007; N -3.814 0.940 0.924; N -1.806 -0.032 0.929; N -1.809 0.924 -0.053; N 0.841 1.115 1.514; N 1.397 -0.965 1.099; N -0.484 -1.203 -1.600; N 1.049 0.363 -1.691; C -3.020 0.003 1.495; C -3.024 1.487 -0.031; C -3.422 -0.887 2.620; C -3.435 2.577 -0.958; C 1.796 2.954 2.926; C 0.162 3.403 1.122; C -0.623 2.240 3.190; C 2.111 -2.796 -0.301; C 1.223 -3.270 1.993; C 3.504 -2.205 1.655; C -1.154 -3.113 -3.081; C -1.857 -2.985 -0.711; C -2.858 -1.382 -2.347; C 3.022 1.531 -0.942; C 1.539 2.589 -2.663; C 3.011 0.599 -3.233; C 2.001 -0.112 3.402; C 0.151 -0.419 -3.923; C 0.555 2.383 2.206; C 2.049 -2.282 1.146; C -1.568 -2.133 -1.961; C 2.121 1.255 -2.157; C 1.437 0.023 2.007; C 0.252 -0.439 -2.416; H -4.302 -1.489 2.346; H -3.695 -0.294 3.506; H -2.597 -1.562 2.886; H -2.604 2.844 -1.626; H -3.743 3.472 -0.397; H -4.295 2.263 -1.571; H 2.038 2.432 3.860; H 1.613 4.010 3.179; H 2.675 2.911 2.263; H -0.157 4.347 1.591; H -0.662 3.016 0.507; H 1.018 3.619 0.465; H -1.544 1.973 2.653; H -0.795 3.192 3.719; H -0.435 1.462 3.946; H 2.538 -3.811 -0.327; H 2.741 -2.131 -0.913; H 1.110 -2.811 -0.751; H 1.162 -2.953 3.046; H 1.673 -4.276 1.968; H 0.198 -3.335 1.599; H 4.045 -1.400 1.133; H 4.015 -3.156 1.437; H 3.582 -2.032 2.736; H -1.138 -2.654 -4.078; H -1.873 -3.946 -3.116; H -0.157 -3.532 -2.873; H -2.726 -3.636 -0.892; H -2.068 -2.343 0.154; H -0.994 -3.625 -0.471; H -3.232 -0.796 -1.496; H -3.641 -2.099 -2.644; H -2.694 -0.691 -3.188; H 2.436 1.937 -0.108; H 3.817 2.244 -1.212; H 3.490 0.595 -0.596; H 0.896 2.446 -3.544; H 0.932 3.057 -1.873; H 2.347 3.285 -2.941; H 3.309 -0.412 -2.914; H 3.926 1.198 -3.361; H 2.529 0.526 -4.216; H 3.039 0.254 3.450; H 1.990 -1.157 3.728; H 1.406 0.472 4.114; H 0.786 -1.196 -4.376; H 0.461 0.553 -4.322; H -0.882 -0.601 -4.241"}}}, "run_times": ["r²SCAN single point on a molecule, to choose its spin, in VASP, 3 runs (80 atoms): 162 to 382 s each on 32 vCPUs (AMD EPYC).", "rev-vdW-DF2 relaxation of a crystal and its cell in VASP (160 atoms): 6,138 s on 16 vCPUs (AMD EPYC).", "rev-vdW-DF2 force constants of a crystal by finite differences in VASP, 31 runs (320 atoms): 2,074 to 5,901 s each on 32 vCPUs (AMD EPYC, Intel Xeon).", "phonons and free energies from the force constants, in Phonopy (160 atoms): 6 s on 4 vCPUs (AMD EPYC).", "single points on a crystal, up to r²SCAN+rVV10, in VASP (160 atoms): 3,540 s on 16 vCPUs (Intel Xeon).", "single points on a crystal, up to PBE0, in VASP (160 atoms): 5,112 s on 32 vCPUs (AMD EPYC).", "rev-vdW-DF2 single point on a molecule in its crystal's shape, in VASP (80 atoms): 2,006 s on 32 vCPUs (AMD EPYC).", "a search of a molecule's shapes, with the learned potential OrbMol-v2 (80 atoms): 385 s on 8 vCPUs (Intel Xeon).", "rev-vdW-DF2 relaxation of a molecule in VASP, 2 runs (80 atoms): 2,015 to 2,792 s each on 32 vCPUs (AMD EPYC).", "rev-vdW-DF2 force constants of a molecule by finite differences in VASP, 22 runs (80 atoms): 2,328 to 7,732 s each on 32 vCPUs (AMD EPYC, Intel Xeon).", "single points on a molecule, up to r²SCAN+rVV10, in VASP (80 atoms): 3,085 s on 32 vCPUs (AMD EPYC).", "single points on a molecule, up to PBE0, in VASP (80 atoms): 5,916 s on 32 vCPUs (Intel Xeon)."]}